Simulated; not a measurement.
{"formula": "SrAu2Zn3", "space_group": "C2/m", "property": "orbital make-up of the electronic states", "method": {"name": "r²SCAN, with Löwdin's projections of the states", "program": "our DFT code", "known_error": "In our tests on 61 crystals, our DFT code and VASP agreed within 0.05 eV on a centre and 1 point on a share nine times in ten, but another choice of orbitals often changes a share by 10 to 60% of itself, and typically moves a centre by 0.1 eV, or by 0.3 for an early metal's d and 0.7 for a metal's p."}, "notes": ["Our DFT code projects the states on free atoms' orbitals, made orthogonal by Löwdin's method, and our own script averages over energy, so counts and shares are approximate.", "A shell's centre is the mean energy of the middle 80% of its filled states, over all its element's atoms, and its marks are the means around their 10% and 90% points. Its count includes its share of the bonds, so a formally empty shell has one too.", "In our tests against measurement (in arXiv:1505.05245 and arXiv:2007.11150), r²SCAN put the d states of Zn and Cd 1.6 to 3.2 eV too high.", "Energies are from the Fermi level, and states are counted down to −12 eV, or −17 for Zn 3d. A shell may have gaps between its marks, so its centre is a mean and needn't be a level. Weight in a distant band can pull a mark far out, and the centre too.", "Densities of states are of both spins, and are converged to about 5%, except beside narrow peaks and in dips. Those at the Fermi level are averaged over about 0.1 eV, so beside a steep edge they take in its tail.", "The empty d shell of Sr is projected on for the shares, and not for the counts.", "The d shell of Sr is wide enough to take in part of the neighbours' states, so its weight at the Fermi level can be too high.", "These states are calculated without spin–orbit coupling, which would split Au 5d."], "caution": "Some of these results are doubtful; see the notes after them.", "values": {"filled_shells": {"Au 5d": {"electrons_per_atom": 9.8, "centre_eV": -4.97, "lower_mark_eV": -6.5, "upper_mark_eV": -4.0}, "Zn 3d": {"electrons_per_atom": 10.0, "centre_eV": -7.64, "lower_mark_eV": -8.1, "upper_mark_eV": -6.9}}, "states_at_the_fermi_level_per_eV_per_atom": 0.3, "mean_states_per_eV_per_atom_in_ranges_from_the_fermi_level": {"−1.5 to 0 eV": 0.32, "−0.3 to 0 eV": 0.32, "0 to 0.3 eV": 0.33, "0 to 1.5 eV": 0.39}, "shares_at_the_fermi_level_percent": {"Sr 4d": 26, "Au 5d": 6, "Zn 3d": 1, "the rest": 68}, "states_at_the_fermi_level_per_eV_per_atom_of_its_element": {"Sr 4d": 0.46, "Au 5d": 0.05, "Zn 3d": 0.005}}, "structure": {"cell": {"a": 15.658, "b": 4.376, "c": 8.026, "beta": 116.08}, "sites": [["Sr", "4i", 0.1505, 0, 0.0799], ["Au", "4i", 0.1823, 0, 0.6583], ["Au", "4i", 0.4822, 0, 0.8176], ["Zn", "4i", 0.0152, 0, 0.3546], ["Zn", "4i", 0.3122, 0, 0.542], ["Zn", "4i", 0.4051, 0, 0.3376]], "relaxed_in": "r²SCAN", "starting_structure": "a calculated one from the Alexandria database"}, "ground_state": {"method": "r²SCAN", "program": "our DFT code", "energy_above_hull_meV_per_atom": 41, "magnetic_order": "none"}, "notes_on_the_results": {"notes": ["Within 1.5 eV of the Fermi level the density of states, per eV and atom and averaged over about 0.1 eV, is highest (0.42) at +1.20 eV. Within 1.5 eV of the Fermi level it is lowest (0.25) at −1.45 eV.", "The rest of the states lies in shells that aren't named, such as most elements' outer s, or in no orbital, as between the atoms. At the Fermi level it is so large that the named shells are a poor description. Most metals' empty p shells aren't projected on, so their neighbours' counts and shares take in part of that weight.", "The remaining notes are on the crystal's structure and ground state.", "Another structure of this formula, one from Alexandria in space group P6/mmm, lies 9 meV per atom below the crystal."]}, "run_times": {"this_property": ["Our DFT code, r²SCAN single point with density of states, 2 runs (12 atoms, 405 k-points, 2,304-point k-mesh for the density of states): 2.0 to 3.4 min each on 16 vCPUs (Intel Xeon).", "Of these, the runs added for the analysis of the shells (methods run: r²SCAN) used 54 vCPU-minutes.", "Of these, the runs added for the analysis of the Fermi level (methods run: r²SCAN) used 32 vCPU-minutes.", "A calculation may also rest on runs that weren't added for it."]}}